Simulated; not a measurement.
{"formula": "KCu2AsBr6", "space_group": "R-3", "property": "band gap", "method": {"name": "HSE06, without phonons or spin–orbit coupling, but for the values that name the coupling", "program": "dft", "known_error": "In our tests on 80 compounds of Cu or Ag, HSE06 missed the measured gap by 0.35 eV on average, and was usually too narrow."}, "notes": ["HSE06's band edges were sought on its k-mesh, at points where the ground state's bands lie at or near their edges, and where its own levels pointed to a narrower gap. So a place that symmetry doesn't fix is usually taken from those bands, and is only rough.", "Coordinates of k are in the reciprocal axes of the conventional cell.", "The remaining notes are on the crystal's structure and ground state.", "r²SCAN binds monovalent Cu in halides too weakly against divalent Cu and the metal, by 0.3 to 0.5 eV for each Cu atom in our tests against measurement. So it makes the real CuCl, CuBr and CuI unstable, and halides with less Cu too stable."], "structure": {"cell": {"a": 7.077, "c": 20.451}, "sites": [["K", "3a", 0, 0, 0], ["Cu", "6c", 0, 0, 0.2313], ["As", "3b", 0, 0, 0.5], ["Br", "18f", 0.0132, 0.3717, 0.0914]], "relaxed_in": "r²SCAN+rVV10", "starting_structure": "a calculated one from the Alexandria database"}, "values": {"band_gap_eV": 2.91, "gap_type": "indirect", "valence_top_at": "near k = (0.65, −0.33, 0.06)", "conduction_bottom_at": "near k = (0, 0, 1)", "least_direct_gap_eV": 3.0, "least_direct_gap_at": "zone-boundary point k = (0, 0, 1.5)", "band_gap_with_spin_orbit_eV": 2.87}, "ground_state": {"method": "r²SCAN+rVV10", "program": "dft", "energy_above_hull_meV_per_atom": 86, "band_gap_eV": 1.86, "magnetic_order": "none"}, "notes_on_the_results": {"notes": ["The gap with spin–orbit coupling is HSE06's, less the 0.04 eV that the coupling takes from the gap in r²SCAN on this structure."]}, "run_times": {"this_property": ["HSE06 single point with band energies (10 atoms, 50 k-points, bands at 6 k-points): 28 s on 16 vCPUs (Intel Xeon).", "r²SCAN single point, 2 runs (10 atoms): 5 s (50 k-points) and 15 s (162 k-points) on 4 vCPUs (Intel Xeon).", "r²SCAN single point with band energies, 2 runs (10 atoms, 50 k-points): 14 s (bands at 37 k-points) and 16 s (bands at 46 k-points) on 4 vCPUs (Intel Xeon).", "r²SCAN+SOC single point with band energies (10 atoms, 50 k-points, with a search for the band edges over many further k-points): 9 s on 16 vCPUs (Intel Xeon).", "Together these used 13 vCPU-minutes.", "Of these, the runs added for a study of the band edges with spin–orbit coupling (methods run: r²SCAN, r²SCAN+SOC) used 5.7 vCPU-minutes.", "A calculation may also rest on runs that weren't added for it."]}}